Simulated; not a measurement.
{"formula": "MgTi2CrIr2Al2", "space_group": "P-4m2", "property": "electric field gradients and quadrupole couplings", "method": {"name": "r²SCAN", "program": "dft", "known_error": "These runs use the DFT code's usual PAW data, as the ground state did."}, "notes": ["The gradients are for atoms at rest. Vzz is the tensor's principal value of largest size. A coupling is the size of eQVzz/h, for the isotope's tabulated quadrupole moment Q (Stone, IAEA, INDC(NDS)-0833, 2021). A site's number counts its element's sites in the structure's order.", "Spin–orbit coupling is left out, which can move the gradients at and beside Ir. In our tests it moved some heavy elements' by next to nothing, and Bi's in Bi₂Se₃ by over half.", "The remaining notes are on the crystal's structure and ground state.", "r²SCAN puts the magnetic metals Cr, Fe and Co too low in energy beside many of their compounds, so one that has been made can seem unstable, most of all where that element is among its competing phases.", "r²SCAN can give a metal moments that are too large, or that the real one lacks, and can choose the wrong order."], "caution": "Some of these results are doubtful; see the notes after them.", "values": {"sites": {"Mg": {"Vzz_1e21_V_per_m2": 0.26, "asymmetry": 0.13, "isotope": "25Mg", "quadrupole_coupling_size_MHz": 1.23, "highest_NQR_line_MHz": 0.368}, "Ti": {"Vzz_1e21_V_per_m2": -2.48, "asymmetry": 0.73, "isotope": "49Ti", "quadrupole_coupling_size_MHz": 14.8, "highest_NQR_line_MHz": 3.0}, "Cr": {"Vzz_1e21_V_per_m2": -2.28, "asymmetry": 0.05, "isotope": "53Cr", "quadrupole_coupling_size_MHz": 8.28, "highest_NQR_line_MHz": 4.14}, "Ir1": {"Vzz_1e21_V_per_m2": 6.53, "asymmetry": 0.09, "Vzz_axis": "along c", "isotope": "191Ir", "quadrupole_coupling_size_MHz": 129, "highest_NQR_line_MHz": 64.5}, "Ir2": {"Vzz_1e21_V_per_m2": -6.41, "asymmetry": 0.06, "Vzz_axis": "along c", "isotope": "191Ir", "quadrupole_coupling_size_MHz": 126, "highest_NQR_line_MHz": 63.3}, "Al": {"Vzz_1e21_V_per_m2": -0.76, "asymmetry": 0.82, "isotope": "27Al", "quadrupole_coupling_size_MHz": 2.7, "highest_NQR_line_MHz": 0.735}}}, "structure": {"cell": {"a": 4.334, "c": 6.189}, "sites": [["Mg", "1a", 0, 0, 0], ["Ti", "2g", 0, 0.5, 0.2591], ["Cr", "1c", 0.5, 0.5, 0.5], ["Ir", "1b", 0.5, 0.5, 0], ["Ir", "1d", 0, 0, 0.5], ["Al", "2g", 0, 0.5, 0.7443]], "relaxed_in": "r²SCAN", "starting_structure": "a calculated one from the Open Quantum Materials Database"}, "ground_state": {"method": "r²SCAN", "program": "dft", "energy_above_hull_meV_per_atom": 33, "magnetic_order": "ferrimagnetic", "kind_of_order_is_decided_in_this_method": false}, "notes_on_the_results": {"notes": ["By Löwdin's projections in the DFT code, Ir1's d orbitals hold 8.14 electrons, and dxy + dx²−y² − (dxz + dyz)/2 − dz² is +0.08, with z along the axis of Vzz; Ir2's d orbitals hold 8.04 electrons, and dxy + dx²−y² − (dxz + dyz)/2 − dz² is −0.08, with z along the axis of Vzz. These counts move charge from anions to cations, so they compare only between sites with like neighbours, and to about 0.03 electron. A positive imbalance makes Vzz more positive, but uneven p orbitals, which aren't counted, often outweigh it.", "The gradient at Ir1 and Ir2 is less sure than the known error says.", "At Mg, Ti, Cr and Al, a coarser mesh of k-points may change the gradient by up to a quarter, or by 0.04 × 10²¹ V/m² where it is small.", "The gradients are those of the magnetic state, whose order, uneven filling of the orbitals or slight distortion can give a site a gradient or an asymmetry that the structure's symmetry forbids. Where it makes a site's atoms differ, the largest is given. Vzz runs from +4.34 to +6.53 at Ir1, from −2.48 to −0.92 at Ti, from −2.28 to −1.11 at Cr and from −0.76 to −0.64 at Al. An NQR line leaves out the hyperfine field of that order, which would split it.", "Where the asymmetry is near 1, Vzz's sign and axis say little.", "The remaining notes are on the crystal's structure and ground state.", "The magnetic order is undecided, since the runs disagree on how the lowest states rank.", "In its magnetic order, a distortion shifts atoms by up to 0.07 Å, which is averaged out in the structure that is given."]}, "run_times": {"this_property": ["r²SCAN single point with electric field gradients (16 atoms, 864 k-points, spin-polarised): 2.0 min on 16 vCPUs (Intel Xeon).", "r²SCAN single point with electric field gradients on a coarser k-mesh as a check (16 atoms, 384 k-points, spin-polarised): 5.2 min on 4 vCPUs (Intel Xeon).", "r²SCAN single point (16 atoms, 432 k-points, spin-polarised): 95 s on 16 vCPUs (AMD EPYC).", "Together these used 79 vCPU-minutes."]}}